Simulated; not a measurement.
{"formula": "Cs2HfS3", "space_group": "Cmcm", "property": "band gap", "method": {"name": "HSE06, without phonons or spin–orbit coupling, but for the values that name the coupling", "program": "dft", "known_error": "In our tests on 150 semiconductors to which it gave 1 to 4 eV, HSE06 missed the measured gap by 0.3 eV on average, and was up to about 1 eV too narrow in ionic ones."}, "notes": ["The change that spin–orbit coupling makes to the gap is from HSE06 made self-consistent with it.", "Coordinates of k are in the reciprocal axes of the conventional cell."], "structure": {"cell": {"a": 12.655, "b": 9.142, "c": 6.794}, "sites": [["Cs", "8g", 0.1553, 0.1596, 0.25], ["Hf", "4c", 0, 0.5805, 0.25], ["S", "4c", 0, 0.8368, 0.25], ["S", "8e", 0.3664, 0, 0]], "relaxed_in": "r²SCAN+rVV10", "starting_structure": "a calculated one, made by putting other elements into a structure from the Materials Project or the Crystallography Open Database and relaxing it with the learned potential PET-OMat"}, "values": {"band_gap_eV": 2.93, "gap_type": "direct", "valence_top_at": "zone-boundary point k = (1, 0, 0)", "conduction_bottom_at": "zone-boundary point k = (1, 0, 0)", "least_direct_gap_eV": 2.93, "band_gap_with_spin_orbit_eV": 2.92, "least_direct_gap_with_spin_orbit_eV": 2.92}, "ground_state": {"method": "r²SCAN+rVV10", "program": "dft", "energy_above_hull_meV_per_atom": 0, "band_gap_eV": 2.33, "band_gap_with_spin_orbit_eV": 2.32, "magnetic_order": "none"}, "run_times": {"this_property": ["HSE06 single point with band energies, 2 runs (12 atoms): 13 s (3×3×3 k-mesh, bands at 1 k-point) and 25 s (36 k-points, bands at 3 k-points) on 16 vCPUs (AMD EPYC).", "HSE06+SOC single point with band energies (12 atoms, 3×3×3 k-mesh, bands at 1 k-point): 55 s on 32 vCPUs (Intel Xeon).", "Together these used 39 vCPU-minutes."]}}